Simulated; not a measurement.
{"formula": "LuPt2Si", "space_group": "Pnma", "property": "optical response and colour of a metal", "method": {"name": "r²SCAN", "program": "dft", "known_error": "In our tests on 21 metals, its reflectance near 633 nm missed the measured one by 4 percentage points in the median, but by 19 to 28 in copper, TiN and AuAl₂, and in an earlier test by 38 in VN."}, "notes": ["The spectrum is that of independent particles, without local fields or spin–orbit coupling. The free electrons' damping isn't calculated, but taken as 0.1 eV. The transitions between bands are smeared by 0.1 eV, and their lifetimes, which would smooth peaks and dips, are left out.", "A reflectance is a flat surface's at normal incidence, and the colour is that of its mirror reflection in daylight. They and ε are means over polarisations. The film is free-standing and has that mean ε, and the sunlight is AM1.5G. The sphere is far smaller than the wavelength, and a value for a range is a mean over photon energy. The dip is the lowest clear local minimum from 390 to 750 nm, and its place is only rough.", "The lowest plasmon is taken as the first energy at which ε₁ rises through zero with an ε₂ under 2, or under 5 if that zero is sharp. The strongest peak of energy loss can lie far higher. Over 8 eV ε₁ often grazes zero, so the plasmon can be many eV wide, and another zero could have counted. Its energy hasn't been tested against measurement."], "values": {"unscreened_plasma_energy_of_free_electrons_eV": 3.17, "least_unscreened_plasma_energy_over_polarisations_eV": 2.51, "polarisation_of_plasmon_and_onset": "along c", "lowest_plasmon_eV": 15.42, "interband_onset_eV": null, "reflectance_percent": {"450 nm": 47, "550 nm": 48, "633 nm": 50, "650 nm": 49}, "permittivity_at_633_nm": {"ε1": 7.6, "ε2": 20}, "dip_in_reflectance": {"wavelength_nm": 720, "reflectance_percent": 45}, "interband_ε2": {"0.5 eV": 26, "0.75 eV": 26, "1 eV": 19, "1.25 eV": 22, "1.5 eV": 20, "2 eV": 20, "3 eV": 14, "5 eV": 8.1}, "colour_CIELAB": {"L*": 75, "a*": 0, "b*": 1, "C*": 1}, "sunlight_absorbed_by_an_opaque_piece_percent": 50, "daylight_through_a_10_nm_film_percent": 25, "width_of_hyperbolic_range_eV": 0.0, "absorption_of_a_small_sphere_in_water_um2_per_um3": {"400 to 700 nm": 13, "700 to 1350 nm": 5.5}, "mean_interband_ε2_from_800_to_2500_nm": 23}, "structure": {"cell": {"a": 7.169, "b": 6.93, "c": 5.421}, "sites": [["Lu", "4c", 0.0257, 0.25, 0.1352], ["Pt", "8d", 0.1833, 0.0503, 0.5912], ["Si", "4c", 0.3809, 0.25, 0.866]], "relaxed_in": "r²SCAN", "starting_structure": "a calculated one from the Materials Project"}, "ground_state": {"method": "r²SCAN", "program": "dft", "energy_above_hull_meV_per_atom": 0, "magnetic_order": "none"}, "notes_on_the_results": {"notes": ["The free electrons' plasma energy is 3.17 eV (2.5 along a, 3.4 along b and 3.5 along c). The plasmon is given for light polarised along c, where the crystal conducts best. That polarisation's ε₁ first rises through zero at 0.93 eV, but with an ε₂ of 17 that is too damped to count as a plasmon. The lowest zero that is sharp, or has little loss, is the plasmon at 15.42 eV.", "For light polarised along c, the ε₂ of the transitions between bands is already over 1 at 0.3 eV, the lowest energy that is looked at, so no onset is given. A clear window, in which it stays under 1 just above the plasmon, is looked for only where the plasmon lies under 5 eV.", "At 633 nm, depending on the polarisation, it reflects 48% along a, 48% along b and 54% along c, a contrast of 6 points.", "The absorption of a small sphere of it in water has no strong, clear peak between 0.5 and 5 eV, but rises to 46 μm² per μm³ by 5 eV. The sphere's plasmon needs ε₁ near −3.5 and a small ε₂.", "From 6.38 eV to 7.51 eV, ε₁ is negative for one polarisation and positive for another, and that is the widest of several such stretches. But to count as hyperbolic it has to be larger in size than ε₂ in both, and no such range is 0.05 eV wide. Within that stretch it comes nearest at 7.12 eV, where ε is −0.98 + 7.4i along a, 0.96 + 7.8i along b and 0.99 + 7.7i along c."]}, "run_times": {"this_property": ["r²SCAN single point with independent-particle optics (16 atoms, 240 k-points, 120-point k-mesh for the optics, 272 bands, k·p interpolation between the k-points): 67 s on 16 vCPUs (AMD EPYC)."]}}